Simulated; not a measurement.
{"title": "HCl breaking the Si–O back bond of (*O)₂SiF₂, on amorphous SiO₂ with 4.1 F per nm², at site 2", "sort": "cleavage of a back bond", "process": "chemical etching, by neutral molecules or atoms in a vacuum, with no ions, light or solvent", "equation": "(*O)₂SiF₂ + HCl(g) → (*O)SiClF₂ + *OH", "notation": "A star marks an atom that is bound to the rest of the solid, a dot a dangling bond, and (g) one molecule or atom in the gas.", "surface": "amorphous SiO₂ with 4.1 F per nm². The values are those of this slab's site 2 alone, and a glass's other sites can differ widely, even with the same formula.", "molecules": ["HCl, hydrogen chloride"], "series": [{"series": "A molecule breaks one of a surface atom's bonds (the proton's relay: none; the surface: amorphous SiO₂ with 4.1 F per nm²; the site: 2; the bond: to *O (a back bond); the atom's end groups: F₂; the atom's bonds to the solid: 2)", "what_changes": "the etchant", "here": "HCl"}, {"series": "A molecule breaks one of a surface atom's bonds (the etchant: HCl; the proton's relay: none; the atom's end groups: F₂; the atom's bonds to the solid: 2; the kind of bond: one to the solid)", "what_changes": "the surface and its site", "here": "amorphous SiO₂ with 4.1 F per nm²; site 2; (*O)₂SiF₂; bond to *O (a back bond)"}, {"series": "A molecule breaks one of a surface atom's bonds (the etchant: HCl; the proton's relay: none; the surface: amorphous SiO₂ with 4.1 F per nm²; the site: 2; the atom's end groups at first: F₂; the kind of bond: one to the solid; the earlier steps' gas: HF)", "what_changes": "the number of earlier steps on that atom", "here": "0, (*O)₂SiF₂, bond to *O (a back bond)"}], "method": {"slab": "The slab was cut from a glass that the learned potential PET-MAD-S 1.6 quenched from the melt, and that r²SCAN+rVV10 relaxed to zero stress. Its lower part is held, and the cut bonds there are capped with H or OH. That potential chose which silanols to condense, and annealed the top, and r²SCAN+rVV10 then chose among several forms. F took the place of every silanol's OH, and one Si bears two. For this record DFT relaxed all but the 34 held atoms of the slab's 95 (Si₂₉H₆O₅₄F₆), in a periodic cell of 12.05 by 12.04 Å at 91° (1.45 nm²) that is 25 Å high. The cell's sides and the held atoms' places were set beforehand, with our DFT code, another plane-wave PAW code.", "dft": "Plane-wave PAW DFT in VASP 6.6.1, with a cutoff of 500 eV, the Γ point alone, Gaussian smearing of 0.01 eV and a dipole correction. Each gas is one molecule in a box, at the same cutoff. The PAW datasets are VASP's Cl_h, F_GW_new, H_GW, O_GW_new and Si, whose projectors are applied in real space on slabs. Structures were converged on r²SCAN+rVV10's own forces, to 0.03 eV/Å unless a doubt says otherwise, by our optimiser, in which a learned potential only chooses the next point. Each energy is then a single point from a fresh start, with its total moment held at a whole number. Where a closed shell on a slab had orbitals that polarise easily, or a narrow gap, a start with opposed moments was tried too, and a triplet if that won, if the gap was narrow or, in r²SCAN+rVV10, if one atom had filled and empty levels close together. A molecule with a small gap was tried at other total moments. Other methods began from r²SCAN+rVV10's moments, and on a slab kept an open shell's total. The lowest state is given, and that search can miss a lower one. The values in HSE06-D3(BJ), rev-vdW-DF2 and RPBE are such single points on r²SCAN+rVV10's structures, and not those methods' own minima or saddles. RPBE has no dispersion term, so can put a state that dispersion binds, as it does a large adsorbed molecule, far too high. Short launches in RPBE start each run, seed its spins, and print the charges of r²SCAN+rVV10's orbitals, which they then hold still. Their energies and forces, of which VASP can warn, aren't used. HSE06's exact exchange is on VASP's coarser grid (PRECFOCK = Fast), which by an estimate puts about 1% of such cases off by 0.02 to 0.05 eV, or over 10% of a small value.", "search": "Paths were searched with the potential PET-MAD (PET-MAD-S 1.6, learned from r²SCAN without spin), with D3(BJ) added. From 2 choices of reacting atoms it relaxed 101 poses with the bonds half made, tried to climb from 7 of them to saddles, and drove the bonds from 10 other starts, and found 14 paths, repeats included. 4 of the lowest paths were then tried in DFT. The record gives one that runs downhill from the gas if there is one, and otherwise the lowest, preferring those without side reactions. Each saddle has a negative curvature in DFT, and was followed down on both sides. A lower path, or another reaction altogether, may exist. Any barrier between the gas and the path's start wasn't searched for in DFT. Beside those counts, a second search from 27 new starts, with another learned potential, offered DFT two further paths. The path that is given came from it. The lowest product was also sought by a second search, from new starts.", "clusters": "A value “on a cluster” is the slab's in HSE06-D3(BJ), plus the named method's less HSE06-D3(BJ)'s on H5ClF2O2Si2, which is cut from each structure around the reacting atoms, with H on its 4 cut bonds. A gas is its own cluster. Those runs are PySCF's, all-electron and scalar-relativistic (X2C), with density fitting and no counterpoise correction. The functionals are in x2c-TZVPPall with added diffuse functions, and the VV10 and rVV10 terms are evaluated on densities that were converged without them. CCSD(T) is on restricted Hartree–Fock orbitals in x2c-TZVPPall, with a frozen core, and without the empty natural orbitals that MP2 and HSE06 hardly fill. MP2 adds those orbitals and the step to x2c-QZVPPall with diffuse functions, without extrapolating. Whatever the cluster leaves out, such as most of a molecule's binding by dispersion, stays the hybrid's. As a test of the cut, the change from r²SCAN+rVV10 to HSE06-D3(BJ) in the barrier differs by 0.04 eV between cluster and slab, or 3% of that value. In six steps of deposition, ωB97M-V's values on a cluster lay a mean 0.07 eV (6%) from its values on the whole slab in our DFT code, mostly binding more, and 0.19 eV (25%) for one adsorption.", "zero_point_terms": "They are harmonic, from the vibrations of 8 atoms at and around the reacting bonds, with all the others held. DFT's are from central differences of 0.03 Å, which soften the turning of an X–H, so that a free H₂'s or HF's reads up to about 200i cm⁻¹. "}, "known_errors": ["Where 17 saddles from the same search were set against experiments, mostly for small molecules on silicon and metals, r²SCAN+rVV10's energy from the gas was off by 0.38 eV on average (70% of their mean size), and too low in 16. Against seven measured activation energies of eliminations from silanes, halodisilanes and germanes in the gas, r²SCAN+rVV10 with zero-point terms was off by 0.18 eV on average (8%), and missed our mark on the changes between like reactions (0.28 eV off, or about 100% of their mean size). On those molecules ωB97M-V (7%) and CCSD(T) (5%) met our marks. The highest step of one atom's removal didn't predict the measured activation energies of eight whole etches of Si and SiO₂, and missed our mark. Three of those, all by halogens or their atoms, had a stage for which no path to a stable product was found, and the other five were off by 0.8 eV on average (about 80%). These checks, and any counts of repeated searches, are from calculations in our DFT code, another code. The quickest 26 of 28 steps that were searched afresh in both codes had the same sort of outcome, though in one a search found only a part of the path. Their r²SCAN+rVV10 barriers and other energies differed by a mean 0.018 eV (under 2%), and by at most 0.05 eV but for two reaction energies (0.13 and 0.28 eV), whose searches probably found different products. The other 2 weren't compared.", "In a random 44 steps with a whole barrier, a harder search from another seed moved that by a mean 0.04 eV (3%), and lowered no highest saddle by over 0.05 eV, but in two it found only a barrier 0.3 or 0.5 eV (5 or 48%) higher. Of eight with a partial or stray path, it lowered one by 1.05 eV (75% of those barriers' mean). Of 11 with no barrier, it gave a saddle in one. ", "Energies are electronic ones, extrapolated to no smearing, with no zero-point, thermal or entropy terms and no spin–orbit coupling. They hold for this slab and coverage, and the slab's size wasn't varied for this case."], "reacting_bonds": {"mechanism_searched": "The reacting Si atom gains Cl, and the O atom from which it parts gains H.", "site_and_mechanism": "directly", "bonds_to_form": ["Si72–Cl96", "O70–H97"], "bonds_to_break": ["Cl96–H97", "Si72–O70"]}, "outcome": "One saddle was found on the path.", "values": [{"quantity": "barrier", "definition": "The energy of the saddle less that of the adsorbed complex. The path itself starts 0.08 eV above the latter, and no barrier between those two was calculated.", "eV": {"r²SCAN+rVV10": 1.44, "CCSD(T) on a cluster": 1.75, "HSE06-D3(BJ)": 1.53, "rev-vdW-DF2": 1.4, "RPBE": 1.61, "ωB97M-V on a cluster": 1.62}, "agreement": "The slab's 3 methods with dispersion span 0.13 eV, or 9% of r²SCAN+rVV10's value.", "zero_point_term_to_add_eV": {"r²SCAN+rVV10": 0.0}}, {"quantity": "saddle's energy from the gas", "definition": "The energy of the saddle less that of the reactants apart. It's negative where the saddle lies below the gas's level.", "eV": {"r²SCAN+rVV10": 1.16, "CCSD(T) on a cluster": 1.45, "HSE06-D3(BJ)": 1.22, "rev-vdW-DF2": 1.14, "RPBE": 1.71, "ωB97M-V on a cluster": 1.32}, "agreement": "The slab's 3 methods with dispersion agree on the sign, and span 0.08 eV, or 7% of r²SCAN+rVV10's value. RPBE, without dispersion, has the same sign as r²SCAN+rVV10.", "zero_point_term_to_add_eV": {"r²SCAN+rVV10": 0.03}}, {"quantity": "reverse barrier", "definition": "The energy of the saddle less that of the path's end.", "eV": {"r²SCAN+rVV10": 0.93, "CCSD(T) on a cluster": 1.15, "HSE06-D3(BJ)": 1.03, "rev-vdW-DF2": 0.91, "RPBE": 1.16, "ωB97M-V on a cluster": 1.09}, "agreement": "The slab's 3 methods with dispersion span 0.12 eV, or 13% of r²SCAN+rVV10's value.", "zero_point_term_to_add_eV": {"r²SCAN+rVV10": -0.08}}, {"quantity": "largest rise", "definition": "Each method's own largest rise from one state to a later one, between the reactants and the products, among the states that it calculated. In r²SCAN+rVV10 it's from the adsorbed complex to the saddle.", "eV": {"r²SCAN+rVV10": 1.44, "CCSD(T) on a cluster": 1.75, "HSE06-D3(BJ)": 1.53, "rev-vdW-DF2": 1.4, "RPBE": 1.71, "ωB97M-V on a cluster": 1.62}, "agreement": "The slab's 3 methods with dispersion span 0.13 eV, or 9% of r²SCAN+rVV10's value.", "zero_point_term_to_add_eV": {"r²SCAN+rVV10": 0.0}}, {"quantity": "adsorption energy", "definition": "The energy of the adsorbed complex less that of the reactants apart. It's negative where the gas binds, before it reacts. Only places near the reacting sites were searched.", "eV": {"r²SCAN+rVV10": -0.28, "CCSD(T) on a cluster": -0.29, "HSE06-D3(BJ)": -0.31, "rev-vdW-DF2": -0.26, "RPBE": 0.11, "ωB97M-V on a cluster": -0.3}, "agreement": "The slab's 3 methods with dispersion agree on the sign, and span 0.05 eV, or 18% of r²SCAN+rVV10's value. RPBE, without dispersion, has the opposite sign to r²SCAN+rVV10.", "zero_point_term_to_add_eV": {"r²SCAN+rVV10": 0.03}}, {"quantity": "reaction energy", "definition": "The energy of the path's end less that of the reactants apart. It's negative where the step releases energy. The product is the minimum in which this path ends, and may not be the lowest.", "eV": {"r²SCAN+rVV10": 0.23, "CCSD(T) on a cluster": 0.31, "HSE06-D3(BJ)": 0.19, "rev-vdW-DF2": 0.23, "RPBE": 0.56, "ωB97M-V on a cluster": 0.23}, "agreement": "The slab's 3 methods with dispersion agree on the sign, and span 0.04 eV, or 17% of r²SCAN+rVV10's value. RPBE, without dispersion, has the same sign as r²SCAN+rVV10.", "zero_point_term_to_add_eV": {"r²SCAN+rVV10": 0.11}}, {"quantity": "reaction energy to the lowest product found", "definition": "The same equation's energy, to the lowest product of a separate search over sites and conformers, which a learned potential proposed and DFT relaxed. No path to that product was calculated. This case's series take this value. Its route or site: directly. In it O60 is bonded to H97 and Si46; Si72 is bonded to F93, F92, O70 and Cl96; Cl96 is bonded to Si72; H97 is bonded to O60.", "eV": {"r²SCAN+rVV10": 0.11, "HSE06-D3(BJ)": 0.07, "rev-vdW-DF2": 0.04, "RPBE": 0.1}, "agreement": "The slab's 3 methods with dispersion agree on the sign, and span 0.07 eV, or 64% of r²SCAN+rVV10's value. RPBE, without dispersion, has the same sign as r²SCAN+rVV10."}], "rate_constants": {"about": "log₁₀ of rates in s⁻¹ over one saddle at one site, by harmonic transition-state theory. Each takes its method's energies, and r²SCAN+rVV10's quantum vibrations of the atoms that the zero-point terms cover, with those under 50 cm⁻¹ raised to that. The spread is that of the methods with dispersion. It isn't the whole error, since tunnelling, other paths, anharmonic motion and the other atoms' entropy are left out. None is given where a barrier is too low for the theory, or from a molecule that the method binds by under 3kT. They haven't been checked against measurements, and aren't rates of growth or etching.", "tables": [{"of": "From the gas over the saddle. It's for a free site and an ideal gas at 1 Torr, and holds while adsorbed molecules mostly desorb again. None is given where they would mostly fill the site.", "rates": [{"celsius": 25, "log10_per_second": {"r²SCAN+rVV10": -17.7, "CCSD(T) on a cluster": -22.7, "HSE06-D3(BJ)": -18.7, "rev-vdW-DF2": -17.4, "RPBE": -27.1, "ωB97M-V on a cluster": -20.4}, "spread_in_decades": 5.3}, {"celsius": 250, "log10_per_second": {"r²SCAN+rVV10": -9.1, "CCSD(T) on a cluster": -12.0, "HSE06-D3(BJ)": -9.7, "rev-vdW-DF2": -9.0, "RPBE": -14.5, "ωB97M-V on a cluster": -10.7}, "spread_in_decades": 3.0}, {"celsius": 600, "log10_per_second": {"r²SCAN+rVV10": -4.5, "CCSD(T) on a cluster": -6.2, "HSE06-D3(BJ)": -4.9, "rev-vdW-DF2": -4.4, "RPBE": -7.7, "ωB97M-V on a cluster": -5.4}, "spread_in_decades": 1.8}]}, {"of": "From the adsorbed complex over the saddle. The molecule can desorb instead, so this doesn't rank gases by how readily they react.", "rates": [{"celsius": 25, "log10_per_second": {"r²SCAN+rVV10": -13.0, "CCSD(T) on a cluster": -18.2, "HSE06-D3(BJ)": -14.5, "rev-vdW-DF2": -12.4, "RPBE": null, "ωB97M-V on a cluster": -16.0}, "spread_in_decades": 5.8}, {"celsius": 250, "log10_per_second": {"r²SCAN+rVV10": -2.8, "CCSD(T) on a cluster": -5.7, "HSE06-D3(BJ)": -3.6, "rev-vdW-DF2": -2.4, "RPBE": null, "ωB97M-V on a cluster": -4.5}, "spread_in_decades": 3.3}, {"celsius": 600, "log10_per_second": {"r²SCAN+rVV10": 2.6, "CCSD(T) on a cluster": 0.9, "HSE06-D3(BJ)": 2.1, "rev-vdW-DF2": 2.8, "RPBE": null, "ωB97M-V on a cluster": 1.6}, "spread_in_decades": 1.9}]}, {"of": "Backwards from the path's end over the saddle.", "rates": [{"celsius": 25, "log10_per_second": {"r²SCAN+rVV10": -2.5, "CCSD(T) on a cluster": -6.1, "HSE06-D3(BJ)": -4.1, "rev-vdW-DF2": -2.1, "RPBE": -6.3, "ωB97M-V on a cluster": -5.2}, "spread_in_decades": 4.0}, {"celsius": 250, "log10_per_second": {"r²SCAN+rVV10": 3.6, "CCSD(T) on a cluster": 1.6, "HSE06-D3(BJ)": 2.7, "rev-vdW-DF2": 3.8, "RPBE": 1.5, "ωB97M-V on a cluster": 2.1}, "spread_in_decades": 2.2}, {"celsius": 600, "log10_per_second": {"r²SCAN+rVV10": 6.9, "CCSD(T) on a cluster": 5.6, "HSE06-D3(BJ)": 6.3, "rev-vdW-DF2": 7.0, "RPBE": 5.6, "ωB97M-V on a cluster": 5.9}, "spread_in_decades": 1.4}]}]}, "states": {"about": "All of these are r²SCAN+rVV10's, unless a key names another method. An atom's number is its place in the cell, and a bonded neighbour is any atom within about 1.3 times the sum of the covalent radii, which at a saddle can be a mere contact. Energies count from the surface before the step, with any arriving gas far away. An imaginary wavenumber is from DFT's curvature along a direction that the optimiser's model gave, so its size is roughly a lower limit. Stiff vibrations are the harmonic ones above 1300 cm⁻¹, of the atoms around the reacting bonds alone. A slab's gap and edges are those of the whole thin slab at its k-points, surface states and underside included, so they aren't the material's own. Where a molecule has no bound empty level, its LUMO is a state of its box. The dipole is the whole cell's, and is positive where its positive end is on top. Bader's charges are from VASP's smooth valence density, in basins that critic2 found, and in tests lay up to 0.23 e from those of our DFT code (about 6% of Si's, and 10% of H's). ", "in_order": [{"state": "the surface before the step", "is": "a minimum", "lengths_Å": {"Si72–O70": 1.61}, "bonded_neighbours_Å": {"O70": "Si79 1.61, Si72 1.61", "Si72": "F92 1.56, F93 1.58, O60 1.60, O70 1.61"}, "bader_charges_e": {"O70": -1.61, "Si72": 3.27}, "gap_eV": {"r²SCAN+rVV10": 6.49, "HSE06-D3(BJ)": 7.63}, "band_edges_from_the_vacuum_eV": {"r²SCAN+rVV10": {"highest_filled": -8.84, "lowest_empty": -2.35}, "HSE06-D3(BJ)": {"highest_filled": -9.82, "lowest_empty": -2.19}}, "dipole_e_Å": -0.9, "angles_deg": {"Si72–O70–Si79": 128}}, {"state": "the arriving gas", "is": "a molecule of HCl", "lengths_Å": {"Cl96–H97": 1.28}, "stiff_vibrations_per_cm": [2979], "bonded_neighbours_Å": {"Cl96": "H97 1.28", "H97": "Cl96 1.28"}, "bader_charges_e": {"Cl96": -0.3, "H97": 0.3}, "homo_lumo_gap_eV": {"r²SCAN+rVV10": 7.79, "HSE06-D3(BJ)": 8.3}}, {"state": "the adsorbed complex", "is": "a minimum off the path, the lowest that was found with the gas whole, which may lie at another site", "energy_eV": -0.28, "lengths_Å": {"Cl96–H97": 1.28, "H97–F92": 2.12, "Cl96–O56": 3.23}, "stiff_vibrations_per_cm": [2912], "bonded_neighbours_Å": {"O56": "Si62 1.63, Si41 1.64", "F92": "Si72 1.57", "Cl96": "H97 1.28", "H97": "Cl96 1.28"}, "bader_charges_e": {"O56": -1.62, "F92": -0.83, "Cl96": -0.31, "H97": 0.32, "sum over the atoms from the gas": 0.01}, "gap_eV": {"r²SCAN+rVV10": 6.16, "HSE06-D3(BJ)": 7.05}, "dipole_e_Å": -0.84}, {"state": "the path's start", "is": "a minimum", "energy_eV": -0.21, "lengths_Å": {"Si72–Cl96": 4.9, "O70–H97": 3.48, "Cl96–H97": 1.28, "Si72–O70": 1.61}}, {"state": "the saddle", "is": "a saddle", "energy_eV": 1.16, "lengths_Å": {"Si72–Cl96": 2.42, "O70–H97": 1.1, "Cl96–H97": 1.66, "Si72–O70": 1.77}, "angles_deg": {"H97–Cl96–Si72": 61, "O70–Si72–Cl96": 73, "Cl96–H97–O70": 132, "Si72–O70–H97": 95}, "imaginary_wavenumber_per_cm": 308, "stiff_vibrations_per_cm": [1932], "bonded_neighbours_Å": {"O70": "H97 1.10, Si79 1.66, Si72 1.77", "Si72": "F92 1.57, F93 1.61, O60 1.61, O70 1.77, Cl96 2.42", "Cl96": "H97 1.66, Si72 2.42", "H97": "O70 1.10, Cl96 1.66"}, "bader_charges_e": {"O70": -1.56, "Si72": 3.23, "Cl96": -0.64, "H97": 0.62, "sum over the atoms from the gas": -0.02}, "gap_eV": {"r²SCAN+rVV10": 5.77, "HSE06-D3(BJ)": 6.65}, "dipole_e_Å": -0.85}, {"state": "the path's end", "is": "a minimum", "energy_eV": 0.23, "lengths_Å": {"Si72–Cl96": 2.02, "O70–H97": 0.96, "Cl96–H97": 2.62, "Si72–O70": 2.99}, "stiff_vibrations_per_cm": [3803], "bonded_neighbours_Å": {"O70": "H97 0.96, Si79 1.61", "Si72": "F93 1.57, F92 1.57, O60 1.61, Cl96 2.02", "Cl96": "Si72 2.02", "H97": "O70 0.96"}, "bader_charges_e": {"O70": -1.48, "Si72": 3.2, "Cl96": -0.74, "H97": 0.69, "sum over the atoms from the gas": -0.05}, "gap_eV": {"r²SCAN+rVV10": 6.49, "HSE06-D3(BJ)": 7.63}, "dipole_e_Å": -0.8}]}, "structures": {"about": "Positions in Å of the reacting groups and the atoms that hold them, with the vacuum along +z. The minima and saddles are r²SCAN+rVV10's. The slab is periodic in its plane, so two bonded atoms may be printed a cell apart.", "the path's start": "O60 7.98 5.92 13.03; O70 9.69 6.72 14.92; Si72 8.54 5.67 14.51; Si79 11.29 6.49 14.89; F92 7.36 5.76 15.53; F93 9.19 4.24 14.57; Cl96 9.58 9.83 16.88; H97 8.62 9.84 16.03", "the saddle": "O60 8.03 5.93 13.05; O70 9.86 6.57 15.18; Si72 8.42 5.73 14.60; Si79 11.48 6.34 14.96; F92 7.28 5.26 15.57; F93 9.28 4.37 14.52; Cl96 7.74 7.97 15.24; H97 9.33 7.52 15.39", "the path's end": "O60 7.76 5.94 13.07; O70 9.73 7.41 14.58; Si72 7.25 5.75 14.59; Si79 11.16 6.71 14.82; F92 5.90 4.95 14.60; F93 8.37 4.94 15.34; Cl96 6.84 7.43 15.64; H97 9.38 7.99 15.27"}, "notes_on_the_results": {"doubts": ["This is one patch of 1.5 nm² of one glass, whose sites differ from each other and from other patches'. It has strained small rings, and hollows about 5 Å deep. Its highest filled level lies at its back."]}, "run_times": ["search for the lowest product with the learned potential PET-MAD and D3(BJ) (97 atoms): 453 s on 16 vCPUs (AMD EPYC).", "search for the step's paths with the learned potential PET-MAD and D3(BJ) (97 atoms): 1,547 s on 16 vCPUs (AMD EPYC).", "starts for a second search with the learned potential PET-MAD and D3(BJ) (97 atoms): 456 s on 8 vCPUs (AMD EPYC).", "searches for saddles and their ends with a learned potential, and not DFT (97 atoms): 38 s on one shared H100.", "single points on a second search's paths with the learned potential PET-MAD and D3(BJ) (97 atoms): 72 s on 4 vCPUs (AMD EPYC).", "first guesses at the step's saddles with the learned potential PET-MAD and D3(BJ) (97 atoms): 351 s on 16 vCPUs (AMD EPYC).", "relaxations with a learned potential, and not DFT (97 atoms): 47 s on one shared H100.", "checks of the proposed structures with the learned potential PET-MAD and D3(BJ) (97 atoms): 22 s on 8 vCPUs (AMD EPYC).", "single points of a molecule or a capped cluster in HSE06-D3(BJ), ωB97M-V, r²SCAN+rVV10, in a triple-zeta basis, in PySCF, 5 runs (2 to 12 atoms): 6 to 93 s each on 8 vCPUs (AMD EPYC, Intel Xeon).", "CCSD(T) of a molecule or a capped cluster in a triple-zeta basis, with MP2 in a quadruple-zeta one, in PySCF, 2 runs (2 to 10 atoms): 8 to 128 s each on 8 vCPUs (AMD EPYC).", "CCSD(T) of a molecule or a capped cluster in a triple-zeta basis, with MP2 in a quadruple-zeta one, in PySCF, 3 runs (12 atoms): 205 to 283 s each on 16 vCPUs (AMD EPYC, Intel Xeon)."]}